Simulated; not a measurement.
{"formula": "Ag2Cr3TaS8", "space_group": "Pm", "property": "relaxed structure and formation energy", "method": {"name": "r²SCAN", "program": "dft", "known_error": "On magnetic metals in our tests, it missed measured formation enthalpies by 0.08 eV per atom and volumes by 2% on average. Its competing phases and elements may have used any of our builds. Put on one zero, their energies agreed within 0.13 meV per atom in nine of ten, but about one magnetic run in fifty ended in another state."}, "notes": ["A learned potential took the relaxation's first steps, and DFT finished it. No distortion of lower symmetry was looked for, except any that an order of spins or orbitals brings, so the crystal may be unstable against one.", "The values with spin–orbit coupling rest on a further run, with no atom moved and the spins started along c. All the others leave it out.", "The hull is built from a list of measured and predicted phases of these elements, in the same method. Most of those were relaxed by a learned potential and then loosely by DFT, which in a few left the potential's cell as it was.", "In our tests the cohesive energies of 22 transition metals missed by 0.4 eV per atom on average, and a compound carries its elements' errors in proportion.", "The states at the Fermi level are averaged over about 0.1 eV.", "A label such as Ag1 counts that element's sites, in the structure's order.", "The formation energy is relative to fcc Ag, antiferromagnetic bcc Cr, bcc Ta and orthorhombic S₈.", "Without a U, r²SCAN can turn an insulating sulfide or selenide with moments into a metal, as r²SCAN did GaV₄S₈ in our tests, though most such metals had no gap in HSE06 either.", "r²SCAN can give a metal moments that are too large, or that the real one lacks, and can choose the wrong order."], "caution": "Some of these results are doubtful; see the notes after them.", "values": {"formation_energy_eV_per_atom": -0.841, "energy_above_hull_meV_per_atom": 49, "cohesive_energy_eV_per_atom": 4.25, "band_gap_eV": 0.0, "states_at_fermi_level_per_eV_per_atom": 0.21, "unenhanced_sommerfeld_coefficient_mJ_per_K2_per_mol_of_atoms": 0.49, "density_g_per_cm3": 4.83, "volume_Å3_per_atom": 19.88, "magnetic_order": "antiferromagnetic", "kind_of_order_is_decided_in_this_method": true, "net_moment_μB_per_formula_unit": 0.0, "formation_energy_with_spin_orbit_eV_per_atom": -0.839, "band_gap_with_spin_orbit_eV": 0.0, "states_at_fermi_level_with_spin_orbit_per_eV_per_atom": 0.21, "dimensions_of_bonding": 3, "is_polar": true, "nearest_neighbours_Å": {"Ta–S": 2.35, "Cr–S": 2.36, "Ag–S": 2.43}, "neighbours": {"Ag1 and Ag2": "4 S at 2.43 to 2.62 Å and 1 Cr at 3.07 to 3.08 Å [AgS₄, with angles of 82 to 134°]", "Cr1 and Cr3": "6 S at 2.36 to 2.44 Å and 1 Ag at 3.07 to 3.08 Å [CrS₆ octahedron, angles 83 to 94°]", "Cr2": "6 S at 2.38 to 2.44 Å [CrS₆ octahedron]", "Ta": "6 S at 2.35 to 2.54 Å [TaS₆ octahedron, angles 83 to 95°]", "S1": "1 Cr at 2.42 Å, 1 Ag at 2.43 Å and 2 Ta at 2.49 Å", "S2 and S6": "3 Cr at 2.36 to 2.40 Å and 1 Ag at 2.59 to 2.62 Å", "S3": "1 Cr at 2.41 Å and 2 Ta at 2.46 Å", "S4 and S7": "3 Cr at 2.42 to 2.44 Å and 2 Ag at 2.62 Å", "S5": "2 Cr at 2.38 Å, 1 Ag at 2.43 Å and 1 Ta at 2.54 Å", "S8": "1 Ta at 2.35 Å and 2 Cr at 2.44 Å"}, "shortest_distances_of_other_pairs_Å": {"Cr–Cr": 3.25, "Cr–Ta": 3.28, "Ag–Ag": 3.45, "Ta–Ta": 3.45}, "lowest_mixture_of_other_formulas": [{"formula": "AgCrS2", "space_group": "R-3m", "share_of_atoms": 0.571, "formation_energy_eV_per_atom": -0.744, "structure_is_by_analogy": true}, {"formula": "CrTaS4", "space_group": "C2", "share_of_atoms": 0.429, "formation_energy_eV_per_atom": -1.081, "structure_is_by_analogy": true}], "energy_above_that_mixture_meV_per_atom": 47}, "structure": {"cell": {"a": 5.946, "b": 3.454, "c": 13.751, "beta": 99.82}, "sites": [["Ag", "1a", 0, 0, 0], ["Ag", "1b", 0.3497, 0.5, 0.556], ["Cr", "1a", -0.0555, 0, 0.7731], ["Cr", "1b", 0.9514, 0.5, 0.2751], ["Cr", "1b", 0.4098, 0.5, 0.7821], ["Ta", "1a", 0.4841, 1, 0.2775], ["S", "1b", 0.3246, 0.5, 0.3776], ["S", "1a", 0.3043, 0, 0.8826], ["S", "1b", 0.588, 0.5, 0.1661], ["S", "1a", 0.5569, 0, 0.684], ["S", "1a", 0.0819, 1, 0.179], ["S", "1b", 0.0502, 0.5, 0.6724], ["S", "1b", 0.7978, 0.5, 0.8711], ["S", "1a", 0.8391, 1, 0.3828]], "relaxed_in": "r²SCAN", "before_relaxation": {"source": "a calculated one from the Materials Project", "space_group": "Pm", "cell": {"a": 5.936, "b": 3.461, "c": 12.867, "beta": 91.59}, "sites": [["Ag", "1a", 0, 0, 0], ["Ag", "1b", 0.4948, 0.5, 0.5117], ["Cr", "1a", 0.0083, 0, 0.7486], ["Cr", "1a", 0.9621, 0, 0.2588], ["Cr", "1b", 0.4743, 0.5, 0.7633], ["Ta", "1b", 0.5183, 0.5, 0.2546], ["S", "1a", 0.3146, 0, 0.3598], ["S", "1a", 0.3308, 0, 0.8657], ["S", "1a", 0.6474, 0, 0.135], ["S", "1a", 0.649, 0, 0.659], ["S", "1b", 0.1369, 0.5, 0.1576], ["S", "1b", 0.1529, 0.5, 0.6461], ["S", "1b", 0.8336, 0.5, 0.8519], ["S", "1b", 0.8368, 0.5, 0.374]]}}, "notes_on_the_results": {"notes": ["The crystal's relaxation moved far from the starting structure.", "Through its 4 S, Ag1 shares a face with 1 Cr, and corners with 2 Ag (Ag–S–Ag 83°), 8 Cr and 1 Ta. Through its 4 S, Ag2 shares a face with 1 Cr, and corners with 2 Ag (Ag–S–Ag 83°), 7 Cr and 2 Ta. Through their 6 S, Cr1 and Cr3 each share a face with 1 Ag, edges with 6 Cr, and corners with 6 Ag. Through its 6 S, Cr2 shares edges with 2 Cr and 4 Ta, and corners with 3 Ag. Through its 6 S, Ta shares edges with 4 Cr and 2 Ta, and corners with 3 Ag.", "The crystal lies 49 meV per atom above another structure of this formula, one from the Materials Project in space group Pmna. That structure has a formation energy of −0.890 eV per atom and 19.3 Å³ per atom, and is listed with 28 atoms in its primitive cell. On its own mesh of k-points, that structure's gap is 0.5 eV in r²SCAN (a full calculation may find another magnetic order, and a gap that differs by about 1 eV).", "The AgCrS₂ in the mixture lies 14 meV per atom below a measured form, which is in space group R3m (COD 1534298)."]}, "run_times": {"relaxation_and_ground_state": ["The learned potential PET-OMat, first guess at the structure, which DFT may not use (14 atoms): 8 s on 4 vCPUs (AMD EPYC).", "r²SCAN single point (14 atoms, 40 k-points, spin-polarised): 57 s on 4 vCPUs (Intel Xeon).", "r²SCAN single point, 42 runs: from 10 s (14 atoms, 168 k-points, light settings) to 2.7 min (28 atoms, 96 k-points, spin-polarised, light settings) on 16 vCPUs, summing to 30 min.", "r²SCAN relaxation, 3 runs (spin-polarised): from 21 s (14 atoms, 140 k-points, 4 steps) to 74 s (14 atoms, 160 k-points, 14 steps) on 16 vCPUs (AMD EPYC), summing to 2.2 min.", "r²SCAN single point with band energies (28 atoms, 168 k-points, bands at 148 k-points, spin-polarised): 4.0 min on 16 vCPUs (Intel Xeon).", "r²SCAN single point with density of states (28 atoms, 42 k-points, 336-point k-mesh for the density of states, spin-polarised): 77 s on 16 vCPUs (AMD EPYC).", "r²SCAN+SOC single point with density of states (28 atoms, 42 k-points, 336-point k-mesh for the density of states): 4.5 min on 16 vCPUs (Intel Xeon).", "Together these used 11 vCPU-hours."]}}